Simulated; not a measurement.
{"formula": "Zn2(TeO3)F2", "space_group": "Pnma", "property": "electric field gradients and quadrupole couplings", "method": {"name": "r²SCAN", "program": "dft", "known_error": "In our tests on 74 crystals, 83 quadrupole couplings of various elements lay typically 10% from the measured ones, and within 25% four times in five, though small ones can be far off."}, "notes": ["The gradients are for atoms at rest. Vzz is the tensor's principal value of largest size. A coupling is the size of eQVzz/h, for the isotope's tabulated quadrupole moment Q (Stone, IAEA, INDC(NDS)-0833, 2021). A site's number counts its element's sites in the structure's order.", "Spin–orbit coupling is left out, which can move the gradients at and beside Te. In our tests it moved some heavy elements' by next to nothing, and Bi's in Bi₂Se₃ by over half.", "The remaining notes are on the crystal's structure and ground state.", "The gap in r²SCAN is typically 20 to 30% too narrow, by our tests."], "caution": "Some of these results are doubtful; see the notes after them.", "values": {"sites": {"Zn": {"Vzz_1e21_V_per_m2": -3.1, "asymmetry": 0.79, "Vzz_axis": "towards a neighbouring O", "isotope": "67Zn", "quadrupole_coupling_size_MHz": 9.16, "highest_NQR_line_MHz": 2.51}, "Te": {"Vzz_1e21_V_per_m2": -48.1, "asymmetry": 0.01}, "O1": {"Vzz_1e21_V_per_m2": -9.89, "asymmetry": 0.86, "isotope": "17O", "quadrupole_coupling_size_MHz": 6.12, "highest_NQR_line_MHz": 1.66}, "O2": {"Vzz_1e21_V_per_m2": 10.3, "asymmetry": 0.37, "isotope": "17O", "quadrupole_coupling_size_MHz": 6.36, "highest_NQR_line_MHz": 1.86}, "F": {"Vzz_1e21_V_per_m2": -5.49, "asymmetry": 0.5}}}, "structure": {"cell": {"a": 7.452, "b": 10.166, "c": 5.246}, "sites": [["Zn", "8d", 0.0835, 0.0694, 0.2415], ["Te", "4c", 0.3003, 0.25, 0.6851], ["O", "4c", 0.1489, 0.25, 0.3896], ["O", "8d", 0.0413, 0.6166, 0.086], ["F", "8d", 0.162, 0.5421, 0.5701]], "relaxed_in": "r²SCAN", "starting_structure": "a guess, made by putting other elements into another crystal's structure, and relaxing or resizing it with learned potentials"}, "ground_state": {"method": "r²SCAN", "program": "dft", "energy_above_hull_meV_per_atom": 0, "magnetic_order": "none"}, "notes_on_the_results": {"notes": ["Where the asymmetry is near 1, Vzz's sign and axis say little."]}, "run_times": {"this_property": ["r²SCAN single point with electric field gradients (32 atoms, 96 k-points): 13 s on 16 vCPUs (AMD EPYC)."]}}